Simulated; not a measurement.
{"formula": "Mg6GeO8", "space_group": "Fm-3m", "property": "point defect", "of": {"defect": "interstitial Mg"}, "method": {"name": "r²SCAN supercell at one k-point, searched from several starting structures in PBEsol, corrected for its size, and set against HSE06's band edges", "program": "VASP 6.6.1, with our DFT code for the band edges and the permittivity, and pydefect 0.10.1 for the correction", "known_error": "This sort of defect wasn't checked systematically, but donors' levels deeper than 0.1 eV were 0.4 eV from measured ones on average, and anion vacancies' 0.6 eV; formation energies were 0.5 eV off for Schottky and Frenkel pairs, nearly all in halides, and a like calculation of neutral oxygen vacancies was 0.8 eV off."}, "notes": ["Charges from +2 to 0 were calculated, in a supercell of 90 atoms whose images lie 10.3 Å apart. There, at one mean-value k-point, away from Γ, VASP relaxed six defect structures with PBEsol, and then, with r²SCAN, the best at each charge that the defect held. A relaxation stops, often at its first step in the second functional, once it is predicted to gain under 4 meV more in the first or 8 meV in the second, and that gain is counted. One that runs out of steps may have up to 50 meV left. The size correction (after Kumagai and Oba) uses a static permittivity of 8.7.", "Only its likeliest places were calculated, so a lower one may have been missed. Only the nearest neighbours are listed, so longer bonds may be left out. HSE06 often makes so wide a gap too narrow, by a few tenths of an eV or, in the widest, by over 2 eV, so levels may lie further from one edge or both than is given, and one just inside the true gap may be missed. The edges' error also passes into the formation energies of charged states, and of those with a shallow or localised carrier.", "The remaining notes are on the crystal's structure and ground state.", "The gap in r²SCAN is typically 20 to 30% too narrow, by our tests."], "caution": "Some of these results are doubtful; see the notes after them.", "structure": {"cell": {"a": 8.386}, "sites": [["Mg", "24d", 0, 0.25, 0.25], ["Ge", "4a", 0, 0, 0], ["O", "8c", 0.25, 0.25, 0.25], ["O", "24e", 0.2274, 0, 0]], "relaxed_in": "r²SCAN", "starting_structure": "a calculated one from the Alexandria database"}, "values": {"host_band_gap_eV": 6.18, "stable_charges": [2, 1], "further_charges_may_be_stable": true, "transition_levels": [{"charges": "+2/+1", "above_valence_band_eV": null, "below_conduction_band_eV": null}], "formation_energy_with_fermi_level_at_valence_band_top_eV": {"+2": -6.16, "+1": null}, "formation_energy_with_fermi_level_in_mid_gap_eV": 0.03, "growth_for_these_energies": {"favours_the_defect": "most", "chemical_potentials_from_elements_at_0_K_eV": {"Mg": -2.9}, "in_equilibrium_with": ["the phases into which the crystal would decompose, in its place", "elemental Ge", "solid MgO from the Materials Project"]}, "opposite_growth": {"chemical_potentials_from_elements_at_0_K_eV": {"Mg": -4.85}, "in_equilibrium_with": ["the phases into which the crystal would decompose, in its place", "O₂ gas at 1000 K and 1 bar", "solid Mg₂GeO₄ from the Materials Project"], "adds_to_formation_energy_eV": 1.94}, "unpaired_electrons": {"+2": 0, "+1": 1}}, "ground_state": {"method": "r²SCAN", "program": "our DFT code", "energy_above_hull_meV_per_atom": 11, "magnetic_order": "none"}, "notes_on_the_results": {"notes": ["Aligned by the mean electrostatic potential, HSE06's valence-band top lies 0.83 eV below r²SCAN's, and its conduction-band bottom 0.21 eV above r²SCAN's, whose gap is 5.15 eV with the supercell's settings. Unless it is said below, a deep level stays put while those edges move, so its depth changes by that edge's shift.", "It isn't known whether the defect can turn negative.", "At a charge of +2, it has 6 O at 2.14 Å. At a charge of +1 the defect has the localised electron. 38% of its orbital is on one Ge, with 52% in all on five O nearby. The Ge's 6 bonds to O, of 1.90 to 2.06 Å, lengthen by between 0.01 and 0.33 Å.", "These energies put the crystal 11 meV per atom above its competing phases of other formulas, which is within the functional's error, so it is taken as level with them, which narrows the chemical potentials' range or fixes them. From its element at 0 K, whatever else that would form, it costs 2.90 eV less.", "The following capture's numbers are only for information, and aren't settled, since the energy of one of its two charges isn't. At a charge of +1 the defect can capture a hole from the valence-band top, which frees 4.66 eV. The atoms then move, by 1.9 amu^½ Å in mass-weighted distance, and give 1.78 eV to phonons, so the emission peaks at 2.88 eV. Of that relaxation, 0.38 eV is the correction for the cell's size, mostly for the ions' polarisation beyond it. The motion and its forces are only those within the cell. By the forces that set off that motion, the phonons' mean energy is 66 meV, and so the Huang–Rhys factor is 27. That makes the band 0.81 eV wide at half its height in the cold, and 0.87 eV at 300 K. The two states' parabolas cross 1.2 eV up, which is the classical barrier to capture without light. Any error in HSE06's gap passes into these energies.", "These further numbers aren't settled. A state at a charge of 0 isn't counted, since this method can't put a further, loosely held electron on the same footing as the trapped first one. If it is counted, then by r²SCAN's own states, at +2, +1 and 0, without the trapped one, (+1/0) lies 0.01 eV inside the conduction band. A carrier in a wide orbital is counted from its band edge there, and moves with it from r²SCAN to HSE06. The energy of so spread an electron depends on the cell. At its one k-point, the perfect crystal's lowest empty level lies 0.67 eV above the conduction-band bottom.", "At a charge of +1 the electron is loosely trapped. In our tests such ones came out up to 1.1 eV deeper than in HSE06, so that charge's energy and levels aren't settled. Whether a charge more negative than +1 is stable isn't known, since that turns on an energy that this method can't give.", "These numbers aren't settled, and are only for information. With the Fermi level at the valence-band top, the formation energy came out at −1.50 eV at a charge of +1 and 4.62 eV or less at 0. A bound isn't a run's energy, but that of the next charge with a weakly bound carrier added. A localised carrier's energy is from an orbital of the distorted cell without it, and moves with its band edge from r²SCAN to HSE06. Counted from the valence-band top, the runs put the level (+2/+1) at 4.66 eV.", "O₂ is taken as no richer than at 1000 K and 1 bar, and all else is at 0 K. With the Fermi level less than 3.08 eV above the valence-band top its energy is below zero, so it would form until it had pushed the Fermi level back."]}, "run_times": {"this_property": ["Our DFT code, r²SCAN single point (15 atoms, 4×4×4 k-mesh): 4 s on 4 vCPUs (AMD EPYC).", "Our DFT code, HSE06 single point with band energies (15 atoms, 4×4×4 k-mesh, bands at 1 k-point): 19 s on 16 vCPUs (AMD EPYC).", "Our DFT code, r²SCAN single point with band energies (15 atoms, 5×5×5 k-mesh, bands at 4 k-points): 4 s on 4 vCPUs (AMD EPYC).", "Our DFT code, r²SCAN DFPT Γ-point phonons, permittivity and Born charges with their ground state (15 atoms, 4×4×4 k-mesh, further k-points of its own for the field's response): 16 s on 16 vCPUs (AMD EPYC).", "pydefect, finite-size charge corrections, 9 runs: 2 to 4 s each on 4 vCPUs (AMD EPYC), summing to 24 s.", "Its runs, timed or not, include those on the perfect crystal, and any on an element, but not those behind its hull of competing phases."]}}